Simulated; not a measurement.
{"title": "HF replacing OCH₃ on (*O)₃Si(OCH₃), on α-cristobalite SiO₂(101) with 4.9 OCH₃ per nm²", "sort": "exchange of an end group", "process": "chemical etching, by neutral molecules or atoms in a vacuum, with no ions, light or solvent", "equation": "(*O)₃Si(OCH₃) + HF(g) → (*O)₃SiF + CH₃OH(g)", "notation": "A star marks an atom that is bound to the rest of the solid, a dot a dangling bond, and (g) one molecule or atom in the gas.", "surface": "α-cristobalite SiO₂(101) with 4.9 OCH₃ per nm².", "molecules": ["HF, hydrogen fluoride"], "series": [{"series": "A molecule breaks one of a surface atom's bonds (the proton's relay: none; the surface: α-cristobalite SiO₂(101) with 4.9 OCH₃ per nm²; the site: 1; the bond: to OCH₃; the atom's end groups: (OCH₃); the atom's bonds to the solid: 3)", "what_changes": "the etchant", "here": "HF"}, {"series": "A molecule breaks one of a surface atom's bonds (the etchant: HF; the surface: α-cristobalite SiO₂(101) with 4.9 OCH₃ per nm²; the site: 1; the bond: to OCH₃; the atom's end groups: (OCH₃); the atom's bonds to the solid: 3)", "what_changes": "the proton's relay", "here": "none"}, {"series": "A molecule breaks one of a surface atom's bonds (the etchant: HF; the proton's relay: none; the atom's end groups: (OCH₃); the atom's bonds to the solid: 3; the kind of bond: an end group's)", "what_changes": "the surface and its site", "here": "α-cristobalite SiO₂(101) with 4.9 OCH₃ per nm²; site 1; (*O)₃Si(OCH₃); bond to OCH₃"}], "method": {"slab": "The slab was cut from the bulk crystal, with two sheets of tetrahedra. Its lowest layers are held at the bulk's places, and their cut bonds are capped with H. Its top was annealed with the learned potential PET-MAD-S 1.6, and r²SCAN+rVV10 then chose among several forms. For this record DFT relaxed all but the 40 held atoms of the slab's 136 (Si₃₂C₈H₃₂O₆₄), in a periodic cell of 12.86 by 12.86 Å at 99° (1.63 nm²) that is 25 Å high. The cell's sides and the held atoms' places were set beforehand, with our DFT code, another plane-wave PAW code.", "dft": "Plane-wave PAW DFT in VASP 6.6.1, with a cutoff of 500 eV, the Γ point alone, Gaussian smearing of 0.01 eV and a dipole correction. Each gas is one molecule in a box, at the same cutoff. The PAW datasets are VASP's C_GW_new, F_GW_new, H_GW, O_GW_new and Si, whose projectors are applied in real space on slabs. Structures were converged on r²SCAN+rVV10's own forces, to 0.03 eV/Å unless a doubt says otherwise, by our optimiser, in which a learned potential only chooses the next point. Each energy is then a single point from a fresh start, with its total moment held at a whole number. Where a closed shell on a slab had orbitals that polarise easily, or a narrow gap, a start with opposed moments was tried too, and a triplet if that won, if the gap was narrow or, in r²SCAN+rVV10, if one atom had filled and empty levels close together. A molecule with a small gap was tried at other total moments. Other methods began from r²SCAN+rVV10's moments, and on a slab kept an open shell's total. The lowest state is given, and that search can miss a lower one. The values in HSE06-D3(BJ), rev-vdW-DF2 and RPBE are such single points on r²SCAN+rVV10's structures, and not those methods' own minima or saddles. RPBE has no dispersion term, so can put a state that dispersion binds, as it does a large adsorbed molecule, far too high. Short launches in RPBE start each run, seed its spins, and print the charges of r²SCAN+rVV10's orbitals, which they then hold still. Their energies and forces, of which VASP can warn, aren't used. HSE06's exact exchange is on VASP's coarser grid (PRECFOCK = Fast), which by an estimate puts about 1% of such cases off by 0.02 to 0.05 eV, or over 10% of a small value.", "search": "Paths were searched with the potential PET-MAD (PET-MAD-S 1.6, learned from r²SCAN without spin), with D3(BJ) added. From 1 choice of reacting atoms it relaxed 100 poses with the bonds half made, tried to climb from 6 of them to saddles, and drove the bonds from 10 other starts, and found 16 paths, repeats included. 4 of the lowest paths were then tried in DFT. The record gives one that runs downhill from the gas if there is one, and otherwise the lowest, preferring those without side reactions. Each saddle has a negative curvature in DFT, and was followed down on both sides. A lower path, or another reaction altogether, may exist. Any barrier between the gas and the path's start wasn't searched for in DFT. Beside those counts, a second search from 23 new starts, with another learned potential, offered DFT one further path. The lowest product was also sought by a second search, from new starts.", "clusters": "A value “on a cluster” is the slab's in HSE06-D3(BJ), plus the named method's less HSE06-D3(BJ)'s on CH7FO4Si, which is cut from each structure around the reacting atoms, with H on its 3 cut bonds. A gas is its own cluster. Those runs are PySCF's, all-electron and scalar-relativistic (X2C), with density fitting and no counterpoise correction. The functionals are in x2c-TZVPPall with added diffuse functions, and the VV10 and rVV10 terms are evaluated on densities that were converged without them. CCSD(T) is on restricted Hartree–Fock orbitals in x2c-TZVPPall, with a frozen core, and without the empty natural orbitals that MP2 and HSE06 hardly fill. MP2 adds those orbitals and the step to x2c-QZVPPall with diffuse functions, without extrapolating. Whatever the cluster leaves out, such as most of a molecule's binding by dispersion, stays the hybrid's. As a test of the cut, the change from r²SCAN+rVV10 to HSE06-D3(BJ) in the barrier differs by 0.04 eV between cluster and slab, or 4% of that value. In six steps of deposition, ωB97M-V's values on a cluster lay a mean 0.07 eV (6%) from its values on the whole slab in our DFT code, mostly binding more, and 0.19 eV (25%) for one adsorption.", "zero_point_terms": "They are harmonic, from the vibrations of 11 atoms at and around the reacting bonds, with all the others held. DFT's are from central differences of 0.03 Å, which soften the turning of an X–H, so that a free H₂'s or HF's reads up to about 200i cm⁻¹. "}, "known_errors": ["Where 17 saddles from the same search were set against experiments, mostly for small molecules on silicon and metals, r²SCAN+rVV10's energy from the gas was off by 0.38 eV on average (70% of their mean size), and too low in 16. Against seven measured activation energies of eliminations from silanes, halodisilanes and germanes in the gas, r²SCAN+rVV10 with zero-point terms was off by 0.18 eV on average (8%), and missed our mark on the changes between like reactions (0.28 eV off, or about 100% of their mean size). On those molecules ωB97M-V (7%) and CCSD(T) (5%) met our marks. The highest step of one atom's removal didn't predict the measured activation energies of eight whole etches of Si and SiO₂, and missed our mark. Three of those, all by halogens or their atoms, had a stage for which no path to a stable product was found, and the other five were off by 0.8 eV on average (about 80%). These checks, and any counts of repeated searches, are from calculations in our DFT code, another code. The quickest 26 of 28 steps that were searched afresh in both codes had the same sort of outcome, though in one a search found only a part of the path. Their r²SCAN+rVV10 barriers and other energies differed by a mean 0.018 eV (under 2%), and by at most 0.05 eV but for two reaction energies (0.13 and 0.28 eV), whose searches probably found different products. The other 2 weren't compared.", "In a random 44 steps with a whole barrier, a harder search from another seed moved that by a mean 0.04 eV (3%), and lowered no highest saddle by over 0.05 eV, but in two it found only a barrier 0.3 or 0.5 eV (5 or 48%) higher. Of eight with a partial or stray path, it lowered one by 1.05 eV (75% of those barriers' mean). Of 11 with no barrier, it gave a saddle in one. ", "Energies are electronic ones, extrapolated to no smearing, with no zero-point, thermal or entropy terms and no spin–orbit coupling. They hold for this slab and coverage, and the slab's size wasn't varied for this case."], "reacting_bonds": {"mechanism_searched": "The reacting Si atom gains F, and the O atom from which it parts gains H.", "site_and_mechanism": "directly", "bonds_to_form": ["Si81–F137", "O117–H138"], "bonds_to_break": ["F137–H138", "Si81–O117"]}, "outcome": "One saddle was found on the path.", "values": [{"quantity": "barrier", "definition": "The energy of the saddle less that of the adsorbed complex. The path itself starts 0.04 eV above the latter, and no barrier between those two was calculated.", "eV": {"r²SCAN+rVV10": 1.19, "CCSD(T) on a cluster": 1.34, "HSE06-D3(BJ)": 1.26, "rev-vdW-DF2": 1.13, "RPBE": 1.31, "ωB97M-V on a cluster": 1.22}, "agreement": "The slab's 3 methods with dispersion span 0.13 eV, or 11% of r²SCAN+rVV10's value.", "zero_point_term_to_add_eV": {"r²SCAN+rVV10": -0.03}}, {"quantity": "saddle's energy from the gas", "definition": "The energy of the saddle less that of the reactants apart. It's negative where the saddle lies below the gas's level.", "eV": {"r²SCAN+rVV10": 0.63, "CCSD(T) on a cluster": 0.92, "HSE06-D3(BJ)": 0.81, "rev-vdW-DF2": 0.66, "RPBE": 1.16, "ωB97M-V on a cluster": 0.79}, "agreement": "The slab's 3 methods with dispersion agree on the sign, and span 0.18 eV, or 29% of r²SCAN+rVV10's value. RPBE, without dispersion, has the same sign as r²SCAN+rVV10.", "zero_point_term_to_add_eV": {"r²SCAN+rVV10": 0.06}}, {"quantity": "reverse barrier", "definition": "The energy of the saddle less that of the path's end.", "eV": {"r²SCAN+rVV10": 1.35, "CCSD(T) on a cluster": 1.53, "HSE06-D3(BJ)": 1.43, "rev-vdW-DF2": 1.27, "RPBE": 1.62, "ωB97M-V on a cluster": 1.4}, "agreement": "The slab's 3 methods with dispersion span 0.16 eV, or 12% of r²SCAN+rVV10's value.", "zero_point_term_to_add_eV": {"r²SCAN+rVV10": -0.04}}, {"quantity": "adsorption energy", "definition": "The energy of the adsorbed complex less that of the reactants apart. It's negative where the gas binds, before it reacts. Only places near the reacting sites were searched.", "eV": {"r²SCAN+rVV10": -0.56, "CCSD(T) on a cluster": -0.43, "HSE06-D3(BJ)": -0.45, "rev-vdW-DF2": -0.47, "RPBE": -0.15, "ωB97M-V on a cluster": -0.44}, "agreement": "The slab's 3 methods with dispersion agree on the sign, and span 0.11 eV, or 20% of r²SCAN+rVV10's value. RPBE, without dispersion, has the same sign as r²SCAN+rVV10.", "zero_point_term_to_add_eV": {"r²SCAN+rVV10": 0.09}}, {"quantity": "reaction energy", "definition": "The energy of the products apart less that of the reactants apart. It's negative where the step releases energy. The surface after was relaxed from this path's end, and may not be in its lowest form.", "eV": {"r²SCAN+rVV10": -0.29, "CCSD(T) on a cluster": -0.25, "HSE06-D3(BJ)": -0.25, "rev-vdW-DF2": -0.24, "RPBE": -0.57, "ωB97M-V on a cluster": -0.25}, "agreement": "The slab's 3 methods with dispersion agree on the sign, and span 0.05 eV, or 17% of r²SCAN+rVV10's value. RPBE, without dispersion, has the same sign as r²SCAN+rVV10.", "zero_point_term_to_add_eV": {"r²SCAN+rVV10": 0.05}}, {"quantity": "reaction energy before anything leaves", "definition": "The energy of the path's end less that of the reactants apart.", "eV": {"r²SCAN+rVV10": -0.72, "CCSD(T) on a cluster": -0.61, "HSE06-D3(BJ)": -0.62, "rev-vdW-DF2": -0.62, "RPBE": -0.46, "ωB97M-V on a cluster": -0.61}, "agreement": "The slab's 3 methods with dispersion agree on the sign, and span 0.10 eV, or 14% of r²SCAN+rVV10's value. RPBE, without dispersion, has the same sign as r²SCAN+rVV10.", "zero_point_term_to_add_eV": {"r²SCAN+rVV10": 0.1}}, {"quantity": "desorption energy of what leaves", "definition": "The energy of the products apart less that of the path's end. It includes the surface's relaxation afterwards, and no barrier to it was searched for.", "eV": {"r²SCAN+rVV10": 0.43, "CCSD(T) on a cluster": 0.36, "HSE06-D3(BJ)": 0.37, "rev-vdW-DF2": 0.37, "RPBE": -0.12, "ωB97M-V on a cluster": 0.36}, "agreement": "The slab's 3 methods with dispersion agree on the sign, and span 0.06 eV, or 14% of r²SCAN+rVV10's value. RPBE, without dispersion, has the opposite sign to r²SCAN+rVV10.", "zero_point_term_to_add_eV": {"r²SCAN+rVV10": -0.05}}], "rate_constants": {"about": "log₁₀ of rates in s⁻¹ over one saddle at one site, by harmonic transition-state theory. Each takes its method's energies, and r²SCAN+rVV10's quantum vibrations of the atoms that the zero-point terms cover, with those under 50 cm⁻¹ raised to that. The spread is that of the methods with dispersion. It isn't the whole error, since tunnelling, other paths, anharmonic motion and the other atoms' entropy are left out. None is given where a barrier is too low for the theory, or from a molecule that the method binds by under 3kT. They haven't been checked against measurements, and aren't rates of growth or etching.", "tables": [{"of": "From the gas over the saddle. It's for a free site and an ideal gas at 1 Torr, and holds while adsorbed molecules mostly desorb again. None is given where they would mostly fill the site.", "rates": [{"celsius": 25, "log10_per_second": {"r²SCAN+rVV10": -9.1, "CCSD(T) on a cluster": -14.0, "HSE06-D3(BJ)": -12.1, "rev-vdW-DF2": -9.5, "RPBE": -18.0, "ωB97M-V on a cluster": -11.7}, "spread_in_decades": 4.9}, {"celsius": 250, "log10_per_second": {"r²SCAN+rVV10": -4.3, "CCSD(T) on a cluster": -7.1, "HSE06-D3(BJ)": -6.0, "rev-vdW-DF2": -4.6, "RPBE": -9.4, "ωB97M-V on a cluster": -5.8}, "spread_in_decades": 2.8}, {"celsius": 600, "log10_per_second": {"r²SCAN+rVV10": -1.7, "CCSD(T) on a cluster": -3.4, "HSE06-D3(BJ)": -2.8, "rev-vdW-DF2": -1.9, "RPBE": -4.8, "ωB97M-V on a cluster": -2.6}, "spread_in_decades": 1.7}]}, {"of": "From the adsorbed complex over the saddle. The molecule can desorb instead, so this doesn't rank gases by how readily they react.", "rates": [{"celsius": 25, "log10_per_second": {"r²SCAN+rVV10": -7.6, "CCSD(T) on a cluster": -10.3, "HSE06-D3(BJ)": -8.8, "rev-vdW-DF2": -6.7, "RPBE": null, "ωB97M-V on a cluster": -8.3}, "spread_in_decades": 3.6}, {"celsius": 250, "log10_per_second": {"r²SCAN+rVV10": 0.7, "CCSD(T) on a cluster": -0.8, "HSE06-D3(BJ)": 0.1, "rev-vdW-DF2": 1.3, "RPBE": null, "ωB97M-V on a cluster": 0.4}, "spread_in_decades": 2.1}, {"celsius": 600, "log10_per_second": {"r²SCAN+rVV10": 5.2, "CCSD(T) on a cluster": 4.3, "HSE06-D3(BJ)": 4.8, "rev-vdW-DF2": 5.5, "RPBE": null, "ωB97M-V on a cluster": 5.0}, "spread_in_decades": 1.2}]}, {"of": "Backwards from the path's end over the saddle. The molecule can desorb instead, so this doesn't rank gases by how readily they react.", "rates": [{"celsius": 25, "log10_per_second": {"r²SCAN+rVV10": -10.9, "CCSD(T) on a cluster": -14.0, "HSE06-D3(BJ)": -12.2, "rev-vdW-DF2": -9.6, "RPBE": null, "ωB97M-V on a cluster": -11.7}, "spread_in_decades": 4.4}, {"celsius": 250, "log10_per_second": {"r²SCAN+rVV10": -1.6, "CCSD(T) on a cluster": -3.3, "HSE06-D3(BJ)": -2.3, "rev-vdW-DF2": -0.8, "RPBE": null, "ωB97M-V on a cluster": -2.0}, "spread_in_decades": 2.5}, {"celsius": 600, "log10_per_second": {"r²SCAN+rVV10": 3.4, "CCSD(T) on a cluster": 2.4, "HSE06-D3(BJ)": 3.0, "rev-vdW-DF2": 3.9, "RPBE": null, "ωB97M-V on a cluster": 3.2}, "spread_in_decades": 1.5}]}]}, "notes": ["A separate search over sites and conformers found no product of this equation alone that lies more than 0.05 eV below this path's."], "states": {"about": "All of these are r²SCAN+rVV10's, unless a key names another method. An atom's number is its place in the cell, and a bonded neighbour is any atom within about 1.3 times the sum of the covalent radii, which at a saddle can be a mere contact. Energies count from the surface before the step, with any arriving gas far away. An imaginary wavenumber is from DFT's curvature along a direction that the optimiser's model gave, so its size is roughly a lower limit. Stiff vibrations are the harmonic ones above 1300 cm⁻¹, of the atoms around the reacting bonds alone. A slab's gap and edges are those of the whole thin slab at its k-points, surface states and underside included, so they aren't the material's own. Where a molecule has no bound empty level, its LUMO is a state of its box. The dipole is the whole cell's, and is positive where its positive end is on top. Bader's charges are from VASP's smooth valence density, in basins that critic2 found, and in tests lay up to 0.23 e from those of our DFT code (about 6% of Si's, and 10% of H's). ", "in_order": [{"state": "the surface before the step", "is": "a minimum", "lengths_Å": {"Si81–O117": 1.62}, "stiff_vibrations_per_cm": [1469, 1485, 1501, 3005, 3083, 3107], "bonded_neighbours_Å": {"Si81": "O78 1.61, O117 1.62, O85 1.62, O57 1.62", "O117": "C121 1.43, Si81 1.62"}, "bader_charges_e": {"Si81": 3.24, "O117": -1.4}, "gap_eV": {"r²SCAN+rVV10": 6.24, "HSE06-D3(BJ)": 6.95}, "band_edges_from_the_vacuum_eV": {"r²SCAN+rVV10": {"highest_filled": -6.72, "lowest_empty": -0.48}, "HSE06-D3(BJ)": {"highest_filled": -7.59, "lowest_empty": -0.64}}, "dipole_e_Å": 0.73, "angles_deg": {"Si81–O117–C121": 123}}, {"state": "the arriving gas", "is": "a molecule of HF", "lengths_Å": {"F137–H138": 0.92}, "stiff_vibrations_per_cm": [4055], "bonded_neighbours_Å": {"F137": "H138 0.92", "H138": "F137 0.92"}, "bader_charges_e": {"F137": -0.77, "H138": 0.77}, "homo_lumo_gap_eV": {"r²SCAN+rVV10": 9.72, "HSE06-D3(BJ)": 10.73}}, {"state": "the adsorbed complex", "is": "a minimum off the path, the lowest that was found with the gas whole, which may lie at another site", "energy_eV": -0.56, "lengths_Å": {"F137–H138": 0.95, "H138–O117": 1.61, "F137–O117": 2.54}, "stiff_vibrations_per_cm": [1466, 1485, 1502, 3032, 3120, 3138, 3340], "bonded_neighbours_Å": {"O117": "C121 1.45, Si81 1.64", "F137": "H138 0.95", "H138": "F137 0.95"}, "bader_charges_e": {"O117": -1.39, "F137": -0.82, "H138": 0.78, "sum over the atoms from the gas": -0.04}, "gap_eV": {"r²SCAN+rVV10": 6.25, "HSE06-D3(BJ)": 7.15}, "dipole_e_Å": 0.42}, {"state": "the path's start", "is": "a minimum", "energy_eV": -0.52, "lengths_Å": {"Si81–F137": 3.56, "O117–H138": 1.61, "F137–H138": 0.96, "Si81–O117": 1.64}}, {"state": "the saddle", "is": "a saddle", "energy_eV": 0.63, "lengths_Å": {"Si81–F137": 2.01, "O117–H138": 1.08, "F137–H138": 1.31, "Si81–O117": 1.77}, "angles_deg": {"H138–F137–Si81": 71, "O117–Si81–F137": 70, "F137–H138–O117": 132, "Si81–O117–H138": 86}, "imaginary_wavenumber_per_cm": 368, "stiff_vibrations_per_cm": [1458, 1480, 1496, 2322, 3053, 3146, 3193], "bonded_neighbours_Å": {"Si81": "O78 1.61, O85 1.62, O57 1.66, O117 1.77, F137 2.01", "O117": "H138 1.08, C121 1.46, Si81 1.77", "F137": "Si81 2.01", "H138": "O117 1.08"}, "bader_charges_e": {"Si81": 3.25, "O117": -1.35, "F137": -0.81, "H138": 0.69}, "gap_eV": {"r²SCAN+rVV10": 6.19, "HSE06-D3(BJ)": 6.83}, "dipole_e_Å": 0.85}, {"state": "the path's end", "is": "a minimum", "energy_eV": -0.72, "lengths_Å": {"Si81–F137": 1.58, "O117–H138": 0.97, "F137–H138": 3.56, "Si81–O117": 5.14}, "stiff_vibrations_per_cm": [1417, 1462, 1478, 1504, 2984, 3041, 3089, 3634], "bonded_neighbours_Å": {"Si81": "F137 1.58, O78 1.61, O57 1.61, O85 1.61", "O117": "H138 0.97, C121 1.42", "F137": "Si81 1.58", "H138": "O117 0.97"}, "bader_charges_e": {"Si81": 3.26, "O117": -1.2, "F137": -0.84, "H138": 0.64}, "gap_eV": {"r²SCAN+rVV10": 5.28, "HSE06-D3(BJ)": 6.29}, "dipole_e_Å": 0.46}, {"state": "the surface after the step", "is": "a minimum", "lengths_Å": {"Si81–F137": 1.58}, "bonded_neighbours_Å": {"Si81": "F137 1.58, O57 1.61, O78 1.61, O85 1.61", "F137": "Si81 1.58"}, "bader_charges_e": {"Si81": 3.26, "F137": -0.84}, "gap_eV": {"r²SCAN+rVV10": 6.21, "HSE06-D3(BJ)": 7.07}, "band_edges_from_the_vacuum_eV": {"r²SCAN+rVV10": {"highest_filled": -6.81, "lowest_empty": -0.6}, "HSE06-D3(BJ)": {"highest_filled": -7.68, "lowest_empty": -0.6}}, "dipole_e_Å": 0.6}, {"state": "the leaving gas", "is": "a molecule of CH₄O", "lengths_Å": {"O117–H138": 0.96}, "stiff_vibrations_per_cm": [1370, 1467, 1487, 1502, 2985, 3039, 3114, 3802], "bonded_neighbours_Å": {"O117": "H138 0.96, C121 1.42", "H138": "O117 0.96"}, "bader_charges_e": {"O117": -1.16, "H138": 0.61}, "homo_lumo_gap_eV": {"r²SCAN+rVV10": 6.38, "HSE06-D3(BJ)": 7.06}}]}, "structures": {"about": "Positions in Å of the reacting groups and the atoms that hold them, with the vacuum along +z. The minima and saddles are r²SCAN+rVV10's. The slab is periodic in its plane, so two bonded atoms may be printed a cell apart.", "the path's start": "O57 5.35 11.04 11.79; O78 3.90 13.14 12.38; Si81 5.20 12.29 12.80; O85 6.53 13.21 12.83; O117 4.95 11.81 14.35; C121 5.90 10.93 15.00; H125 5.84 9.93 14.55; H129 6.92 11.32 14.91; H133 5.62 10.88 16.05; F137 5.00 13.71 16.06; H138 4.91 13.03 15.39", "the saddle": "O57 5.41 11.07 11.92; O78 3.95 13.07 12.36; Si81 5.28 12.37 12.94; O85 6.74 13.06 12.81; O117 5.09 11.44 14.44; C121 6.14 10.57 14.96; H125 6.10 9.63 14.42; H129 7.11 11.05 14.83; H133 5.92 10.41 16.01; F137 5.02 13.62 14.49; H138 5.02 12.39 14.94", "the path's end": "O57 5.35 11.09 11.73; O78 3.88 13.15 12.38; Si81 5.20 12.30 12.77; O85 6.49 13.25 12.84; O117 3.02 8.58 15.57; C121 3.44 9.72 16.32; H125 4.51 9.67 16.57; H129 3.26 10.65 15.78; H133 2.87 9.72 17.25; F137 4.99 11.73 14.23; H138 3.62 8.50 14.82"}, "run_times": ["search for the step's paths with the learned potential PET-MAD and D3(BJ) (138 atoms): 1,728 s on 16 vCPUs (AMD EPYC).", "starts for a second search with the learned potential PET-MAD and D3(BJ) (138 atoms): 439 s on 8 vCPUs (AMD EPYC).", "searches for saddles and their ends with a learned potential, and not DFT (138 atoms): 144 s on one shared H100.", "single points on a second search's paths with the learned potential PET-MAD and D3(BJ) (138 atoms): 128 s on 4 vCPUs (AMD EPYC).", "search for the lowest product with the learned potential PET-MAD and D3(BJ) (138 atoms): 381 s on 16 vCPUs (AMD EPYC).", "first guesses at the step's saddles with the learned potential PET-MAD and D3(BJ) (138 atoms): 239 s on 16 vCPUs (Intel Xeon).", "relaxations with a learned potential, and not DFT (132 atoms): 15 s on one shared H100.", "checks of the proposed structures with the learned potential PET-MAD and D3(BJ) (138 atoms): 84 s on 8 vCPUs (AMD EPYC).", "single points of a molecule or a capped cluster in HSE06-D3(BJ), ωB97M-V, r²SCAN+rVV10, in a triple-zeta basis, in PySCF, 7 runs (2 to 14 atoms): 10 to 101 s each on 8 vCPUs (AMD EPYC, Intel Xeon).", "CCSD(T) of a molecule or a capped cluster in a triple-zeta basis, with MP2 in a quadruple-zeta one, in PySCF, 4 runs (2 to 12 atoms): 10 to 99 s each on 8 vCPUs (AMD EPYC, Intel Xeon).", "CCSD(T) of a molecule or a capped cluster in a triple-zeta basis, with MP2 in a quadruple-zeta one, in PySCF, 3 runs (14 atoms): 152 to 267 s each on 16 vCPUs (AMD EPYC, Intel Xeon)."]}